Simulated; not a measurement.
{"formula": "Zn2TcBr8", "space_group": "C2/m", "property": "relaxed structure and formation energy", "method": {"name": "r²SCAN+rVV10", "program": "dft", "known_error": "On crystals of molecules or chains in our tests, it missed measured formation enthalpies by 0.07 eV per atom and volumes by 3% on average. Its competing phases and elements may have used any of our builds. Put on one zero, their energies agreed within 0.13 meV per atom in nine of ten, but about one magnetic run in fifty ended in another state."}, "notes": ["The hull is built from a list of measured and predicted phases of these elements, in the same method. Most of those were relaxed by a learned potential and then loosely by DFT, which in a few left the potential's cell as it was.", "In our tests the cohesive energies of 22 transition metals missed by 0.4 eV per atom on average, and a compound carries its elements' errors in proportion.", "The density takes Tc's mass number as 98.", "A label such as Br1 counts that element's sites, in the structure's order.", "The formation energy is relative to hcp Zn, hcp Tc and solid Br₂.", "Our list of phases has no other structure of this formula, so none was compared.", "Technetium has no stable isotope, so this crystal is radioactive.", "Its gap is called direct or indirect in the zone of the magnetic cell, which is twice as large as the crystal's primitive cell and folds its bands.", "Without a U, the gap in r²SCAN+rVV10 of a compound with moments on an open d shell can be several times too narrow.", "r²SCAN+rVV10 can choose the wrong magnetic order, or give one to a crystal that really has none."], "values": {"formation_energy_eV_per_atom": -0.747, "energy_above_hull_meV_per_atom": 62, "cohesive_energy_eV_per_atom": 2.74, "band_gap_eV": 1.22, "gap_is_direct": false, "least_direct_gap_eV": 1.26, "density_g_per_cm3": 4.53, "volume_Å3_per_atom": 28.89, "magnetic_order": "antiferromagnetic", "kind_of_order_is_decided_in_this_method": true, "net_moment_μB_per_formula_unit": 0.0, "dimensions_of_bonding": 1, "is_polar": false, "nearest_neighbours_Å": {"Zn–Br": 2.3, "Tc–Br": 2.52}, "neighbours": {"Zn": "4 Br (1 at 2.30, 1 at 2.44 and 2 at 2.48 Å) [ZnBr₄ tetrahedron, angles 92 to 115°]", "Tc": "6 Br (4 at 2.52 and 2 at 2.54 Å) [TcBr₆ octahedron]", "Br1": "1 Zn at 2.44 Å and 1 Tc at 2.54 Å (Zn–Br–Tc 120°)", "Br2": "1 Zn at 2.30 Å", "Br3": "1 Zn at 2.48 Å and 1 Tc at 2.52 Å (Zn–Br–Tc 87°)"}, "shortest_distances_of_other_pairs_Å": {"Zn–Tc": 3.46}, "lowest_mixture_of_other_formulas": [{"formula": "ZnBr2", "space_group": "I4_1/acd", "share_of_atoms": 0.545, "formation_energy_eV_per_atom": -1.011, "structure_is_from": "the Materials Project"}, {"formula": "TcBr4", "space_group": "Pbca", "share_of_atoms": 0.455, "formation_energy_eV_per_atom": -0.566, "structure_is_from": "the Materials Project"}], "energy_above_that_mixture_meV_per_atom": 62}, "structure": {"cell": {"a": 13.535, "b": 7.512, "c": 6.252, "beta": 89.66}, "sites": [["Zn", "4i", 0.169, 0, 0.4127], ["Tc", "2a", 0, 0, 0], ["Br", "4i", 0.1643, 0, 0.8028], ["Br", "4i", 0.3333, 0, 0.3196], ["Br", "8j", 0.0685, 0.2369, 0.2435]], "relaxed_in": "r²SCAN+rVV10", "before_relaxation": {"source": "a calculated one from the Alexandria database", "space_group": "C2/m", "cell": {"a": 14.742, "b": 7.978, "c": 6.387, "beta": 91.28}, "sites": [["Zn", "4i", 0.1623, 0, 0.4168], ["Tc", "2a", 0, 0, 0], ["Br", "4i", 0.1496, 0, 0.8052], ["Br", "4i", 0.3157, 0, 0.3486], ["Br", "8j", 0.0663, 0.2235, 0.2418]]}}, "notes_on_the_results": {"notes": ["DFT reaches this structure both by itself and after a learned potential has taken the relaxation's first steps. No distortion of lower symmetry was looked for, except any that an order of spins or orbitals brings, so the crystal may be unstable against one.", "Through its 4 Br, Zn shares an edge with 1 Tc, and a corner with 1 Tc. Through its 6 Br, Tc shares edges with 2 Zn, and corners with 2 Zn.", "The strongest bonds, judged by their lengths, form chains, and the shortest contact between those is Br–Br at 3.63 Å."]}, "run_times": {"relaxation_and_ground_state": ["The learned potential PET-MAD, first guess at the structure, which DFT may not use (11 atoms): 25 s on 4 vCPUs (AMD EPYC).", "r²SCAN+rVV10 single point, 7 runs (11 atoms): from 12 s (30 k-points, light settings) to 21 s (32 k-points, spin-polarised, light settings) on 4 vCPUs (Intel Xeon), summing to 2.1 min.", "r²SCAN+rVV10 single point, 12 runs (spin-polarised, light settings): from 4 s (22 atoms, 16 k-points) to 48 s (22 atoms, 48 k-points) on 16 vCPUs, summing to 3.0 min.", "r²SCAN+rVV10 relaxation, 6 runs (spin-polarised): from 9 s (11 atoms, 18 k-points, 6 steps) to 60 s (11 atoms, 128 k-points, 2 steps) on 16 vCPUs (Intel Xeon), summing to 3.1 min.", "r²SCAN+rVV10 single point with band energies, 3 runs (22 atoms, 64 k-points, spin-polarised): from 24 s (bands at 15 k-points) to 75 s (bands at 93 k-points) on 16 vCPUs (Intel Xeon), summing to 2.3 min.", "Together these used 2.4 vCPU-hours."]}}